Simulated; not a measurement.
{"formula": "TlBiTe2", "space_group": "R-3m", "property": "a U for most anions' p and metals' d shells, and the gap", "method": {"name": "ACBN0, starting from the crystal as relaxed in r²SCAN+rVV10", "program": "Octopus 16.4; Quantum ESPRESSO 7.5", "run_in": "PBEsol+U by ACBN0", "as_run": ["Octopus calculated a U, less its J, for each shell below, from its own orbitals and occupations by ACBN0, self-consistently in PBEsol, without spin or spin–orbit coupling and with no atom moved."], "by_quantity": ["band gap: PBEsol with ACBN0's U's"], "in_general": "ACBN0 gives most anions' p shells and most metals' filled or filling d shells a U, from their Hartree–Fock energy, self-consistently in PBEsol without spin–orbit coupling. Its orbitals aren't orthogonalised, which can change gaps by 1 eV. A magnet starts from its ground state's order, and its orbitals' states aren't searched. On 67 crystals, four magnetic, our tests missed measured gaps by 0.5 eV on average, and by up to 2.4. Octopus calculates the U's and the bands, and Quantum ESPRESSO checks the gap with the same U's. Our own scripts read the gaps from them."}, "notes": ["Octopus calculated a U, less its J, for each shell below, from its own orbitals and occupations by ACBN0, self-consistently in PBEsol, without spin or spin–orbit coupling and with no atom moved.", "Hubbard U: Bi 5d 15.60, Tl 5d 13.93 and Te 5p 2.61 eV. No other shell gets one. A state counts towards a U by its share on that shell, so the U is smaller, often by half, where the shell's band mixes with another.", "The band edges were sought on the k-mesh, and at the ground state's own edges and nearest valleys."], "values": {"band_gap_by_ACBN0_in_eV": 0.55, "mean_U_of_the_most_electronegative_anion's_p_shell_by_ACBN0_in_eV": 2.6}, "structure": {"cell": {"a": 4.522, "c": 23.504}, "sites": [["Tl", "3a", 0, 0, 0], ["Bi", "3b", 0, 0, 0.5], ["Te", "6c", 0, 0, 0.242]], "relaxed_in": "r²SCAN+rVV10", "starting_structure": "a calculated one from the Materials Project"}, "notes_on_the_results": {"notes": ["Band gap: those U's give 0.55 eV (Quantum ESPRESSO, which checks it, gives 0.56 eV). It is indirect, and the least direct one is 0.67 eV. In plain PBEsol, on the same structure, the gap is 0.28 eV."]}, "run_times": {"this_calculation": ["Octopus, PBEsol ACBN0 self-consistent DFT+U ground state with a second run without U (4 atoms, 32 k-points, 28×50×28 real-space grid): 5.6 min on 16 vCPUs (Intel Xeon)."]}}